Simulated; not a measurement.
{"formula": "Ag4PdF5", "space_group": "I4/m", "property": "relaxed structure and formation energy", "method": {"name": "r²SCAN", "program": "dft", "known_error": "On oxides and halides in our tests, it missed measured formation enthalpies by 0.07 eV per atom and volumes by 1% on average. Its competing phases and elements may have used any of our builds. Put on one zero, their energies agreed within 0.13 meV per atom in nine of ten, but about one magnetic run in fifty ended in another state."}, "notes": ["A learned potential took the relaxation's first steps, and DFT finished it. No distortion of lower symmetry was looked for, except any that an order of spins or orbitals brings, so the crystal may be unstable against one.", "The hull is built from a list of measured and predicted phases of these elements, in the same method. Most of those were relaxed by a learned potential and then loosely by DFT, which in a few left the potential's cell as it was.", "In our tests the cohesive energies of 22 transition metals missed by 0.4 eV per atom on average, and a compound carries its elements' errors in proportion.", "A label such as F1 counts that element's sites, in the structure's order.", "The formation energy is relative to fcc Ag, fcc Pd (ferromagnetic in r²SCAN, unlike the real metal; the moments lower that metal by about 10 meV per Pd atom) and F₂ molecules.", "Our list of phases has no other structure of this formula, so none was compared.", "Without a U, r²SCAN can turn an insulating oxide or halide with moments into a metal.", "r²SCAN can give a metal moments that are too large, or that the real one lacks, and can choose the wrong order."], "caution": "Some of these results are doubtful; see the notes after them.", "values": {"formation_energy_eV_per_atom": -1.118, "energy_above_hull_meV_per_atom": 38, "cohesive_energy_eV_per_atom": 3.12, "band_gap_eV": 0.0, "states_at_fermi_level_per_eV_per_atom": 0.12, "unenhanced_sommerfeld_coefficient_mJ_per_K2_per_mol_of_atoms": 0.28, "density_g_per_cm3": 7.16, "volume_Å3_per_atom": 14.68, "magnetic_order": "antiferromagnetic", "kind_of_order_is_decided_in_this_method": true, "net_moment_μB_per_formula_unit": 0.0, "dimensions_of_bonding": 3, "is_polar": false, "nearest_neighbours_Å": {"Pd–F": 2.07, "Ag–F": 2.41}, "neighbours": {"Ag": "4 F (3 at 2.41 and 1 at 2.85 Å) and 5 Ag (1 at 2.84 and 4 at 2.88 Å) [2 more F at 3.09 to 3.11 Å]", "Pd": "6 F (2 at 2.07 and 4 at 2.17 Å) [PdF₆ octahedron]", "F1": "2 Pd at 2.07 Å (180° apart)", "F2": "1 Pd at 2.17 Å and 4 Ag (3 at 2.41 and 1 at 2.85 Å)"}, "shortest_distances_of_other_pairs_Å": {"Ag–Pd": 3.67}, "lowest_mixture_of_other_formulas": [{"formula": "Ag2PdF4", "space_group": "P2_1/c", "share_of_atoms": 0.7, "formation_energy_eV_per_atom": -1.288, "structure_is_by_analogy": true}, {"formula": "Ag2F", "space_group": "P-3m1", "share_of_atoms": 0.3, "formation_energy_eV_per_atom": -0.847, "structure_is_from": "the Materials Project"}], "energy_above_that_mixture_meV_per_atom": 38}, "structure": {"cell": {"a": 8.42, "c": 4.142}, "sites": [["Ag", "8h", 0.1434, 0.4113, 0], ["Pd", "2a", 0, 0, 0], ["F", "2b", 0, 0, 0.5], ["F", "8h", 0.1354, 0.781, 0]], "relaxed_in": "r²SCAN", "before_relaxation": {"source": "a calculated one from the Alexandria database", "space_group": "I4/m", "cell": {"a": 8.823, "c": 4.056}, "sites": [["Ag", "8h", 0.1323, 0.4013, 0], ["Pd", "2a", 0, 0, 0], ["F", "2b", 0, 0, 0.5], ["F", "8h", 0.1339, 0.7945, 0]]}}, "notes_on_the_results": {"notes": ["The states at the Fermi level are averaged over about 0.1 eV. Its bands overlap so little that this average may be what gives it most of them, so they and the Sommerfeld coefficient are only rough.", "Through its 4 F, Ag shares edges with 2 Ag and 1 Pd, and corners with 8 Ag (Ag–F–Ag 66 to 161°) and 2 Pd. Through its 6 F, Pd shares edges with 4 Ag, and corners with 8 Ag and 2 Pd (Pd–F–Pd 180°).", "Against the structure on which the magnetic orders were first compared, the lowest one's relaxation strains the crystal by up to 2.8% and shifts atoms by up to 0.09 Å.", "It has no gap, as the valence and conduction bands overlap, by at least 0.19 eV."]}, "run_times": {"relaxation_and_ground_state": ["The learned potential PET-MAD, first guess at the structure, which DFT may not use (10 atoms): 13 s on 4 vCPUs (AMD EPYC).", "r²SCAN single point, 7 runs (10 atoms): from 9 s (180 k-points, light settings) to 25 s (180 k-points, spin-polarised, light settings) on 4 vCPUs (AMD EPYC), summing to 1.7 min.", "r²SCAN single point, 7 runs (spin-polarised): from 7 s (20 atoms, 90 k-points, light settings) to 68 s (20 atoms, 324 k-points) on 16 vCPUs (AMD EPYC), summing to 2.2 min.", "r²SCAN relaxation, 2 runs (spin-polarised, 7 steps): 14 s (10 atoms, 320 k-points) and 85 s (20 atoms, 144 k-points) on 16 vCPUs (AMD EPYC).", "r²SCAN single point with band energies, 3 runs (20 atoms, 324 k-points, spin-polarised): from 67 s (bands at 45 k-points) to 2.2 min (bands at 426 k-points) on 16 vCPUs (AMD EPYC), summing to 4.7 min.", "Together these used 2.4 vCPU-hours."]}}